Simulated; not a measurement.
{"material": "amorphous Si₆₇H₃₃ at 2.074 g/cm³", "nominal_atomic_percent": {"H": 33.0, "Si": 67.0}, "how_its_cells_were_made": "Learned potentials (NEPs) cooled 6 melts of about 129 atoms (starting temperature 1900 to 2200 K) at 4.5 to 290 K/ps, at the stated density. Of several coolings of each, the amorphous one of lowest energy was annealed by the learned potential PET-MAD. The amorphous ones were 6 from NEP89. VASP, in r²SCAN+rVV10 without spin, then relaxed each glass's atoms at 0 K. Springs hindered gas molecules from forming while it was hot. The density is an input. So fast a quench leaves far more dangling bonds than a real film has, and the composition may really crystallise or unmix.", "cell": "Number 6 of 6. One cell's values scatter about the glass's.", "atoms_in_the_cell": {"H": 42, "Si": 86}, "structure": {"method": "A learned potential's quench, last relaxed in r²SCAN+rVV10 by our DFT code.", "cubic_cell_side_angstrom": 12.531, "positions_angstrom": {"H": [[5.76, 3.97, 2.31], [3.05, 2.88, 2.96], [10.54, 9.79, 9.35], [1.7, 3.28, 5.11], [6.49, 8.98, 6.26], [6.85, 6.35, 5.66], [0.06, 1.74, 12.33], [7.04, 2.59, 5.4], [12.3, 5.57, 1.97], [0.19, 9.38, 8.02], [5.49, 9.46, 10.17], [8.74, 6.34, 4.29], [10.03, 7.58, 10.99], [4.29, 5.77, 2.81], [5.66, 3.97, 5.19], [8.28, 7.58, 7.19], [3.91, 7.1, 5.56], [7.85, 1.1, 7.26], [12.17, 11.67, 0.71], [6.33, 4.16, 10.83], [5.47, 7.53, 4.68], [11.44, 11.15, 7.36], [9.78, 6.86, 8.74], [5.04, 5.16, 0.34], [12.13, 9.53, 10.72], [5.02, 7.32, 11.1], [5.82, 9.9, 7.84], [5.67, 2.09, 7.31], [0.38, 5.97, 4.73], [10.46, 8.92, 7.33], [6.51, 6.57, 1.79], [2.4, 0.66, 12.0], [4.95, 2.3, 4.17], [2.12, 2.87, 7.38], [0.25, 1.92, 4.18], [5.48, 11.03, 5.32], [6.7, 5.41, 3.45], [6.68, 6.09, 11.4], [10.71, 5.65, 4.02], [8.94, 8.05, 5.49], [3.51, 0.03, 4.64], [12.39, 1.98, 6.68]], "Si": [[10.39, 0.73, 0.52], [0.94, 11.0, 0.99], [4.93, 4.49, 8.39], [2.02, 5.97, 7.51], [11.81, 4.96, 4.74], [9.88, 11.23, 1.82], [5.19, 1.4, 10.78], [3.13, 5.85, 5.48], [2.62, 8.94, 9.89], [8.58, 3.14, 9.12], [2.03, 9.45, 4.13], [7.98, 3.89, 0.11], [8.82, 0.03, 7.64], [2.28, 7.94, 2.38], [8.23, 1.59, 0.27], [5.25, 0.67, 7.15], [10.01, 10.64, 10.45], [12.52, 3.15, 3.37], [4.53, 4.15, 6.11], [8.32, 3.32, 5.23], [11.1, 5.84, 1.11], [5.59, 6.76, 8.53], [9.36, 4.52, 1.84], [0.66, 0.29, 9.34], [6.33, 8.03, 1.58], [4.58, 12.34, 9.23], [0.2, 6.29, 10.38], [1.11, 2.66, 9.43], [2.72, 2.7, 6.03], [2.5, 11.3, 9.58], [7.37, 8.88, 12.2], [7.55, 11.37, 2.13], [8.13, 5.11, 3.73], [6.27, 3.17, 9.7], [5.72, 3.91, 0.82], [12.35, 6.45, 7.99], [10.72, 2.61, 2.03], [4.3, 10.97, 0.68], [9.36, 1.84, 3.74], [3.65, 7.68, 11.56], [6.93, 7.25, 10.49], [2.39, 3.72, 0.09], [3.41, 7.81, 7.97], [2.84, 5.81, 3.18], [2.02, 3.81, 2.39], [1.81, 11.67, 3.11], [6.52, 11.01, 0.07], [9.62, 9.58, 12.52], [7.13, 0.28, 11.29], [11.12, 4.75, 6.99], [5.54, 8.96, 5.11], [0.13, 11.97, 7.07], [8.01, 11.5, 9.57], [7.38, 6.41, 7.04], [0.45, 2.99, 11.64], [10.71, 9.3, 3.2], [10.22, 12.32, 4.1], [4.1, 8.64, 1.13], [12.45, 11.89, 4.72], [9.17, 6.75, 10.09], [7.48, 1.14, 2.45], [0.69, 8.69, 0.81], [6.39, 12.22, 5.37], [2.43, 5.64, 11.17], [10.2, 1.46, 8.9], [5.49, 1.04, 3.6], [11.89, 8.58, 7.07], [2.5, 11.69, 11.92], [2.32, 11.16, 7.11], [6.9, 9.46, 3.32], [3.38, 9.32, 6.07], [0.61, 8.47, 11.0], [12.36, 9.47, 4.86], [11.13, 0.2, 10.7], [8.66, 11.38, 5.58], [11.9, 2.74, 7.87], [2.75, 4.44, 9.16], [8.83, 9.21, 4.58], [9.29, 4.55, 10.82], [3.23, 0.48, 6.04], [11.47, 4.76, 11.6], [3.85, 0.3, 2.08], [11.0, 8.14, 1.2], [8.79, 4.47, 7.21], [5.96, 10.48, 9.2], [4.2, 2.14, 0.28]]}}, "density": {"method": "It's an input.", "g_per_cm3": 2.07}, "pressure": {"method": "The static pressure at that density, in r²SCAN+rVV10 by our DFT code.", "known_error": "It was within 1.5 GPa of VASP's in 19 films. It depends on the quench, and isn't a prediction of a deposited film's stress.", "gpa": 2.0}, "thermal_conductivity": {"method": "Calculated by the harmonic theory of Allen and Feldman, in r²SCAN+rVV10 without spin, by our plane-wave PAW DFT code. That relaxed the cell's atoms again at its volume, to 0.003 eV/Å, and found its force constants by perturbation theory, at 500 eV and the k-point (¼, ¼, ¼). They were interpolated to 4×4×4 wavevectors. The long-ranged forces of the Born charges are left out in this cell, where the filled and empty levels at that k-point, which may be a defect's, lie within 0.5 eV, and the levels there are smeared by 0.05 eV. A mode's diffusivity sums its couplings to the others by the heat flux, and we gave that sum's delta function a Gaussian's standard deviation of 1.1 meV, which is four spacings of the lower half of the modes. The modes have Bose–Einstein statistics, and the structure is frozen at every temperature. Anharmonicity, the long free paths of sound waves, any electrons' heat and a film's interfaces are left out.", "known_error": "It failed its check, and can read far too low. For 17 films of silicon nitride, silicon and carbon at room temperature, it gave a median 0.7 of the measured value, and 0.4 to 1.0 for eight in ten. It told them apart no better than one constant does. Hydrogenated silicon came out at a third of the measured value, and a bulk diamond-like carbon at under a tenth. Three carbon films read 0.8 to 1.5 at room temperature, and 0.4 to 0.9 at 100 K.", "cautions": ["Some of these results are doubtful; see the notes after them."], "at_300_k_w_per_m_k": 0.581, "along_x_y_and_z_at_300_k_w_per_m_k": [0.589, 0.48, 0.673], "by_temperature_w_per_m_k": {"100 K": 0.362, "150 K": 0.461, "200 K": 0.521, "250 K": 0.557, "300 K": 0.581, "400 K": 0.608, "500 K": 0.622, "600 K": 0.63}, "notes_on_the_results": {"cautions": ["In this cell, halving or doubling the Gaussian changes the value at 100 K by 12%."]}}, "run_times": ["r²SCAN+rVV10 relaxation, perturbation theory and Allen–Feldman sums in our DFT code (128 atoms): 1,706 s on 16 vCPUs (AMD EPYC)."]}